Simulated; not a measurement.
{"case": "Sn in place of Ge at the interface of TiGe₂(010) on Ge(001)", "method": "The results below are calculated by density functional theory, and not measured. Each follows the name of its functional. The learned potential PET-MAD relaxed 277 starting structures. From its lowest, r²SCAN in our DFT code (PAW, 500 eV, Gaussian smearing of 0.1 eV) relaxed 23 to 0.02 eV/Å on a shifted 3×3 k-mesh, and gave the listed sites' values on 5×5. The slab has a dipole correction. Its two ends are held, at the distance that PET-MAD's relaxation or else the clean cell gave, unless r²SCAN's stress across it was over 0.3 GPa and so reset that. HSE06, also in our DFT code, ran on the whole cell at r²SCAN's structures. Its value is its difference from r²SCAN on 2×2, added to r²SCAN's. Taking that on 2×2 with another shift instead moves the energies and shifts that are given by up to 0.01 eV. For 5 of HSE06's sites our DFT code warned that a state with a gap or unpaired electrons might lie lower, which wasn't pursued. Band edges are the bulk crystal's in the same functional, placed in the cell by the potential at its atoms. A site has spin only where a moment is given. Nothing has spin–orbit coupling.", "check_against_measurements": "This method failed its check against measurements: r²SCAN missed 14 segregation and partition energies at silicides and germanides by 0.46 eV (root mean square), against 0.28 eV for guessing zero, though nearly all of those rest on one study each and about half weren't at equilibrium. Its shifts at the lowest site missed 22 measured changes in the effective barrier, mostly at unknown densities of dopant, by 0.26 eV, against 0.29 eV for guessing no change, and had the right sign for only 11 of the 15 that were 0.1 eV or more. No measurement tested the segregation energy from the semiconductor's interior, which site is lowest, the barriers themselves, or any value in HSE06 or at the lower density.", "numerical_checks": "In 24 cases at contacts, r²SCAN single points in VASP came within 0.08 eV of our DFT code's for one segregation energy each and any shift, and a finer k-mesh moved those by up to 0.04 eV. A longer search found no lower site for that energy but for a form of Se in Si that only a dense sheet can take. A slab thinner by a fifth moved four dopants' energies at one contact by up to 0.07 eV from the semiconductor's interior and 0.13 eV from the metal's.", "limits": "This is one ordered interface at 0 K, with one dopant atom in each cell. It has no steps, dislocations, vacancies, clusters or second phases, which can dominate a real sample, and nothing tests whether so much of the dopant would dissolve.", "interface": "Calculated figures here are r²SCAN's, unless another method is named. TiGe₂ (C54, space group Fddd, with a = 8.62, b = 5.04 and c = 8.75 Å before straining) is laid with its (010) face on Ge(001), and its [1 0 0] direction along the semiconductor's [3 1 0]. The semiconductor has r²SCAN's own lattice, and the contact is strained to fit it, by +4.1% along that direction and +2.6% across it. That leaves it under a mean tension of 5.4 GPa, which a relaxed film lacks. That stress lowers a dopant's energy inside the contact by about 0.17 eV for each 5 Å³ that it adds, and does the opposite for one that shrinks the crystal. This orientation was picked because it fits a small cell, and needn't be the one in which a real film grows. The Ge ends in a plane of 5 Ge, with 1 bond between those atoms. The next plane has 2 Ge and 1 Ti, and the one over it 3 Ge and 2 Ti. At the interface, 3 Ge and 1 Ti lie off the contact's own sites, and are counted with it. The bonds from the semiconductor to the contact, up to 1.2 times the sum of the covalent radii, are 10 Ge–Ti of 2.63 to 3.35 Å and 5 Ge–Ge of 2.53 to 2.79 Å. The slab has 30 Å of the semiconductor under 16 Å of the contact. The contact's far face is held on the strained crystal's sites, and is covered by 2 hydrogen atoms, since it turned magnetic when bare. The clean slab is calculated without spin, though r²SCAN would give that face moments of up to 0.3 μB an atom. Hydrogen closes every bond of the semiconductor's far face. The learned potential PET-MAD searched over where each crystal ends and how the two lie, with single atoms of Ti and Ge added or removed, and r²SCAN relaxed 10 of its lowest structures. The lowest of those was taken. Short anneals with that potential then found no lower arrangement of the same atoms. The search may have missed a lower structure, and kept only abrupt ones, so any mixing or further reaction of the two crystals is left out. The structure wasn't compared with a measured one.", "definitions": "The segregation energy is that of the cell with Sn on the lowest site found at the interface, less that with it on the lowest found in one side's interior, both in place of Ge. It is negative where the dopant prefers the interface, which reaches from about 3.7 Å under the boundary to 3.3 Å over it. The boundary is the height at which Ge, below, meets TiGe₂. The energies in sites count from that lowest site at the interface. Every cell is neutral and has one dopant, so in an interior too the dopants form a sheet. Its carriers can pass to the other side, 1 to 2 nm away, so that reference isn't a bulk crystal's at a set Fermi level. The shift is the doped cell's barrier for electrons less the clean cell's, from the electrostatic potential at the deep atoms of each side, so that it includes any band bending in the first 1 to 2 nm. The barrier for holes changes by as much the other way. A barrier lies between the Fermi level and a band edge of bulk Ge, and is negative where the Fermi level is in that band. Sn was also tried in place of Ti or as an interstitial, with DFT only where the potential put that near the lowest. Sites that replace different atoms are compared at the chemical potentials that the crystals Ge and TiGe₂ set.", "warnings": ["In r²SCAN the fit leaves TiGe₂ under a mean tension of 5.4 GPa, which can move a misfitting dopant's energy there by tenths of an eV from a relaxed film's.", "There is no value at a lower density, so how far the results are from a lone dopant's is untested.", "Some of these results are doubtful; see the notes after them."], "dopant_density_in_1e14_per_cm2": 1.24, "segregation_energy_eV": {"from the interior of Ge": {"r2SCAN": -0.35, "HSE06": -0.32}, "from the interior of TiGe₂": {"r2SCAN": -0.4, "HSE06": -0.35}}, "electron_barrier_shift_eV": {"r2SCAN": 0.02, "HSE06": 0.03}, "lowest_site_at_the_interface": {"relaxed_in": "r2SCAN", "place": "the first atomic layer of Ge", "sort": "in place of Ge", "height_over_the_boundary_A": -0.5, "neighbours": "4 Ge at 2.66 to 2.87 Å and 1 Ti at 2.92 Å", "replaces_atom": 110}, "partition_energy_eV": {"inside TiGe₂ less inside Ge": {"r2SCAN": 0.04, "HSE06": 0.04}}, "barriers_eV": {"r2SCAN": {"clean": {"for electrons": 0.32, "for holes": 0.03}, "doped": {"for electrons": 0.34, "for holes": 0.01}}, "HSE06": {"clean": {"for electrons": 0.59, "for holes": 0.16}, "doped": {"for electrons": 0.62, "for holes": 0.13}}}, "sites": [{"relaxed_in": "r2SCAN", "place": "the interior of Ge", "sort": "in place of Ge", "height_over_the_boundary_A": -16.1, "neighbours": "4 Ge at 2.59 to 2.60 Å", "replaces_atom": 49, "counts_as_the_interface": false, "energy_eV": {"r2SCAN": 0.35, "HSE06": 0.32}}, {"relaxed_in": "r2SCAN", "place": "the seventh atomic layer of Ge", "sort": "in place of Ge", "height_over_the_boundary_A": -9.0, "neighbours": "4 Ge at 2.60 Å", "replaces_atom": 74, "counts_as_the_interface": false, "energy_eV": {"r2SCAN": 0.34}}, {"relaxed_in": "r2SCAN", "place": "the third atomic layer of Ge", "sort": "in place of Ge", "height_over_the_boundary_A": -3.2, "neighbours": "4 Ge at 2.62 to 2.63 Å", "replaces_atom": 103, "counts_as_the_interface": true, "energy_eV": {"r2SCAN": 0.15, "HSE06": 0.11}, "electron_barrier_shift_eV": {"r2SCAN": 0.01, "HSE06": 0.01}}, {"relaxed_in": "r2SCAN", "place": "the second atomic layer of Ge", "sort": "in place of Ge", "height_over_the_boundary_A": -1.8, "neighbours": "4 Ge at 2.62 to 2.74 Å", "replaces_atom": 119, "counts_as_the_interface": true, "energy_eV": {"r2SCAN": 0.03, "HSE06": 0.0}, "electron_barrier_shift_eV": {"r2SCAN": 0.0, "HSE06": 0.0}}, {"relaxed_in": "r2SCAN", "place": "the second atomic layer of Ge", "sort": "in place of Ge", "height_over_the_boundary_A": -1.7, "neighbours": "4 Ge at 2.64 to 2.69 Å", "replaces_atom": 109, "counts_as_the_interface": true, "energy_eV": {"r2SCAN": 0.09}, "electron_barrier_shift_eV": {"r2SCAN": -0.01}}, {"relaxed_in": "r2SCAN", "place": "the first atomic layer of Ge", "sort": "in place of Ge", "height_over_the_boundary_A": -0.5, "neighbours": "4 Ge at 2.66 to 2.87 Å and 1 Ti at 2.92 Å", "replaces_atom": 110, "counts_as_the_interface": true, "energy_eV": {"r2SCAN": 0.0, "HSE06": 0.0}, "electron_barrier_shift_eV": {"r2SCAN": 0.02, "HSE06": 0.03}}, {"relaxed_in": "r2SCAN", "place": "the first atomic layer of Ge", "sort": "in place of Ge", "height_over_the_boundary_A": -0.4, "neighbours": "4 Ge at 2.69 to 3.08 Å and 3 Ti at 2.80 to 3.40 Å", "replaces_atom": 120, "counts_as_the_interface": true, "energy_eV": {"r2SCAN": 0.06}, "electron_barrier_shift_eV": {"r2SCAN": 0.01}}, {"relaxed_in": "r2SCAN", "place": "the interior of TiGe₂", "sort": "in place of Ge", "height_over_the_boundary_A": 7.6, "neighbours": "5 Ge at 2.76 to 3.04 Å and 5 Ti at 2.78 to 3.04 Å", "replaces_atom": 178, "counts_as_the_interface": false, "energy_eV": {"r2SCAN": 0.4, "HSE06": 0.35}}, {"relaxed_in": "r2SCAN", "place": "the interior of TiGe₂", "sort": "in place of Ge", "height_over_the_boundary_A": 7.6, "neighbours": "5 Ge at 2.76 to 3.04 Å and 5 Ti at 2.76 to 3.05 Å", "replaces_atom": 179, "counts_as_the_interface": false, "energy_eV": {"r2SCAN": 0.45}}], "change_in_an_electrons_potential_energy": {"about": "In r²SCAN, with the dopant on that lowest site: the median over the other atoms in slices of 4 Å, against the deep atoms of Ge.", "height_over_the_boundary_A": [-30, -26, -22, -18, -14, -10, -6, -2, 2, 6, 10, 14, 16], "eV": [0.0, 0.0, 0.0, 0.0, 0.0, 0.0, 0.01, 0.04, 0.01, -0.01, -0.02, -0.02, -0.02]}, "structures": {"about": "Cartesian positions in Å, both relaxed in r²SCAN. The doped one has the lowest site at the interface, and began from PET-MAD's relaxed structure. Atoms count from 1.", "cell": [[4.013, 8.0261, 0.0], [-8.0261, 4.013, 0.0], [0.0, 0.0, 62.6344]], "boundary_z": 38.1, "held_atoms": [1, 2, 8, 9, 15, 16, 22, 23, 29, 30, 36, 37, 38, 39, 40, 41, 42, 43, 44, 45, 169, 172, 173, 174, 175, 176, 193, 196, 197, 198, 199, 200, 201, 202], "clean": ["Ge -4.317 3.997 7.883", "Ge -3.966 6.003 9.213", "Ge -1.964 1.995 10.626", "Ge -2.014 4.001 12.040", "Ge 4.006 8.014 13.456", "Ge -0.001 1.995 14.873", "Ge -2.007 10.021 16.292", "Ge -4.317 8.010 7.883", "Ge -3.966 10.017 9.213", "Ge -1.964 6.008 10.626", "Ge -2.014 8.014 12.040", "Ge -0.007 4.001 13.456", "Ge -0.001 6.008 14.874", "Ge -6.020 6.008 16.291", "Ge 3.709 8.010 7.883", "Ge 0.047 1.990 9.213", "Ge -1.964 10.021 10.626", "Ge -6.027 4.001 12.040", "Ge -0.007 8.014 13.456", "Ge -0.001 10.021 14.874", "Ge 2.006 6.008 16.291", "Ge -0.304 3.997 7.883", "Ge 0.047 6.003 9.213", "Ge -5.977 6.008 10.626", "Ge 1.999 4.001 12.040", "Ge -4.020 4.001 13.456", "Ge -4.014 6.008 14.874", "Ge -2.007 1.995 16.292", "Ge -0.304 8.010 7.883", "Ge -3.966 1.990 9.213", "Ge 2.049 6.008 10.626", "Ge 1.999 8.014 12.040", "Ge -4.020 8.014 13.456", "Ge -4.014 10.021 14.874", "Ge -2.007 6.008 16.291", "H -5.823 3.997 7.619", "H -3.665 3.997 6.500", "H -3.666 8.010 6.500", "H -5.823 8.010 7.619", "H 2.203 8.009 7.619", "H -7.678 3.997 6.500", "H 0.348 3.996 6.500", "H -1.811 3.996 7.618", "H -1.810 8.010 7.618", "H 0.349 8.010 6.500", "Ge -6.020 4.001 17.710", "Ge 0.000 8.014 19.128", "Ge 0.000 10.021 20.545", "Ge 2.007 6.007 21.965", "Ge 2.007 8.015 23.382", "Ge -4.010 8.015 24.800", "Ge -4.016 10.021 26.219", "Ge -2.008 6.006 27.638", "Ge -2.018 8.019 29.048", "Ge 0.001 4.002 30.498", "Ge -6.020 8.014 17.710", "Ge -4.013 4.002 19.128", "Ge -4.013 6.008 20.547", "Ge -2.007 1.995 21.964", "Ge -2.006 4.001 23.383", "Ge -4.014 12.027 24.801", "Ge 0.003 1.993 26.221", "Ge -2.008 10.024 27.632", "Ge -6.008 4.004 29.050", "Ge -0.017 8.014 30.459", "Ge 2.006 8.014 17.710", "Ge -4.014 8.014 19.128", "Ge -4.013 10.020 20.546", "Ge -2.005 6.008 21.965", "Ge -2.003 8.015 23.383", "Ge 0.000 4.000 24.803", "Ge 0.001 6.005 26.223", "Ge -6.013 6.011 27.638", "Ge -6.019 8.008 29.071", "Ge -4.001 3.992 30.476", "Ge -2.007 4.001 17.709", "Ge -4.013 12.027 19.128", "Ge 0.000 1.995 20.546", "Ge -2.005 10.020 21.964", "Ge -6.020 4.000 23.383", "Ge 0.003 8.013 24.804", "Ge 0.003 10.022 26.220", "Ge 2.006 6.001 27.644", "Ge 2.003 8.010 29.054", "Ge -4.011 8.012 30.490", "Ge -2.007 8.014 17.710", "Ge 0.000 4.001 19.128", "Ge 0.001 6.008 20.546", "Ge -6.020 6.007 21.965", "Ge -6.019 8.014 23.384", "Ge -4.013 4.001 24.800", "Ge -4.011 6.009 26.216", "Ge -2.003 1.994 27.640", "Ge -1.997 4.001 29.061", "Ge -4.005 12.033 30.455", "Ge -0.012 6.030 31.899", "Ge -6.019 6.008 33.293", "Ge 2.021 4.071 34.597", "Ge -4.032 3.972 36.150", "Ge -4.679 6.112 37.391", "Ge -0.001 10.005 31.891", "Ge 2.011 6.103 33.287", "Ge 2.022 8.025 34.861", "Ge -4.071 8.090 36.052", "Ge -3.947 9.937 37.687", "Ge -3.998 5.991 31.902", "Ge -2.025 1.942 33.332", "Ge -1.991 3.926 34.753", "Ge -7.962 3.998 36.287", "Ge 0.751 2.034 37.564", "Ge -4.007 10.044 31.882", "Ge -2.000 5.974 33.351", "Ge -2.002 8.006 34.742", "Ge 0.090 3.965 36.077", "Ge -0.496 5.888 37.532", "Ge -0.013 1.975 31.902", "Ge -2.004 10.008 33.308", "Ge -6.051 3.995 34.725", "Ge -0.050 8.008 36.244", "Ge -0.344 10.064 37.753", "Ti -0.014 3.881 39.415", "Ti -3.162 2.598 40.757", "Ge -3.361 7.160 39.473", "Ge -5.125 4.193 39.696", "Ge -3.938 11.233 40.814", "Ge -6.399 6.238 40.622", "Ti 1.880 7.693 42.160", "Ti -1.082 6.689 43.173", "Ge -5.523 3.022 42.038", "Ge -2.810 8.366 42.038", "Ge -5.832 7.307 43.230", "Ge -4.474 9.988 43.286", "Ti -0.130 3.659 44.441", "Ge -3.470 6.980 44.469", "Ge -4.815 4.372 44.485", "Ti -2.197 9.710 39.639", "Ti -5.111 8.637 40.775", "Ge 2.001 8.142 39.625", "Ge 1.743 5.841 38.697", "Ge -1.727 5.338 40.879", "Ge -0.437 8.145 40.802", "Ti -4.151 5.683 41.913", "Ti -7.201 4.676 43.215", "Ge 0.620 5.046 41.954", "Ge -0.767 2.286 41.853", "Ge 0.185 9.393 43.241", "Ge -2.478 3.963 43.213", "Ti -2.136 9.692 44.517", "Ge -1.471 0.998 44.505", "Ge 1.209 6.349 44.527", "Ge -1.886 2.265 38.481", "Ti -2.751 4.735 38.621", "Ti -3.149 2.679 45.737", "Ge -3.812 11.367 45.736", "Ge -6.510 6.018 45.738", "Ti 1.873 7.686 46.969", "Ti -1.136 6.676 48.206", "Ge -5.481 3.017 46.973", "Ge -2.818 8.325 46.977", "Ge -5.819 7.342 48.217", "Ge -4.470 10.018 48.205", "Ti -0.133 3.666 49.464", "Ti -3.140 2.665 50.707", "Ge -3.474 6.982 49.465", "Ge -4.813 4.366 49.461", "Ge -3.784 11.350 50.739", "Ge -6.511 6.014 50.738", "Ti 1.876 7.683 51.925", "Ti -1.133 6.675 53.171", "Ge -5.412 3.094 51.994", "Ge -2.873 8.256 52.000", "Ge -5.812 7.353 53.171", "Ge -4.481 10.014 53.172", "Ti -0.128 3.669 54.413", "Ge -3.476 7.004 54.413", "Ge -4.807 4.343 54.413", "Ti -5.145 8.658 45.739", "Ge -1.781 5.321 45.715", "Ge -0.474 8.031 45.747", "Ti -4.140 5.678 46.951", "Ti -7.155 4.675 48.215", "Ge 0.546 5.006 46.987", "Ge -0.812 2.326 46.987", "Ge 0.191 9.363 48.213", "Ge -2.468 4.010 48.212", "Ti -2.142 9.683 49.463", "Ti -5.145 8.686 50.708", "Ge -1.475 0.959 49.459", "Ge 1.210 6.379 49.458", "Ge -1.776 5.330 50.738", "Ge -0.495 8.020 50.738", "Ti -4.143 5.674 51.929", "Ti -7.153 4.669 53.171", "Ge 0.606 5.098 51.992", "Ge -0.866 2.237 51.996", "Ge 0.208 9.360 53.171", "Ge -2.475 3.995 53.172", "Ti -2.135 9.689 54.413", "Ge -1.470 0.984 54.413", "Ge 1.213 6.350 54.413", "H -0.134 3.675 56.134", "H -2.142 9.676 56.134"], "doped": ["Ge -4.317 3.997 7.681", "Ge -3.966 6.003 9.011", "Ge -1.964 1.985 10.426", "Ge -2.015 3.990 11.841", "Ge 4.005 7.998 13.260", "Ge -0.002 1.977 14.679", "Ge -2.009 9.998 16.099", "Ge -4.317 8.010 7.681", "Ge -3.966 10.017 9.011", "Ge -1.964 5.998 10.426", "Ge -2.015 8.002 11.841", "Ge -0.008 3.985 13.260", "Ge -0.002 5.990 14.679", "Ge -6.022 5.985 16.099", "Ge 3.709 8.010 7.681", "Ge 0.047 1.990 9.011", "Ge -1.964 10.011 10.426", "Ge -6.028 3.990 11.842", "Ge -0.008 7.998 13.260", "Ge -0.002 10.003 14.679", "Ge 2.004 5.985 16.099", "Ge -0.304 3.997 7.680", "Ge 0.047 6.003 9.010", "Ge -5.977 5.998 10.426", "Ge 1.998 3.990 11.841", "Ge -4.021 3.985 13.260", "Ge -4.015 5.990 14.679", "Ge -2.009 1.972 16.099", "Ge -0.304 8.010 7.681", "Ge -3.966 1.990 9.011", "Ge 2.049 5.998 10.426", "Ge 1.998 8.003 11.841", "Ge -4.021 7.998 13.260", "Ge -4.015 10.003 14.679", "Ge -2.009 5.985 16.099", "H -5.823 3.997 7.416", "H -3.665 3.997 6.298", "H -3.666 8.010 6.298", "H -5.823 8.010 7.417", "H 2.203 8.009 7.417", "H -7.678 3.997 6.298", "H 0.348 3.996 6.298", "H -1.811 3.996 7.416", "H -1.810 8.010 7.416", "H 0.349 8.010 6.298", "Ge -6.023 3.977 17.519", "Ge -0.003 7.985 18.939", "Ge -0.003 9.990 20.358", "Ge 2.003 5.971 21.780", "Ge 2.003 7.976 23.199", "Ge -4.015 7.971 24.618", "Ge -4.020 9.975 26.040", "Ge -2.013 5.955 27.461", "Ge -2.023 7.966 28.874", "Ge -0.009 3.940 30.322", "Ge -6.023 7.990 17.519", "Ge -4.016 3.972 18.938", "Ge -4.016 5.976 20.360", "Ge -2.010 1.958 21.779", "Ge -2.010 3.962 23.200", "Ge -4.018 11.983 24.620", "Ge -0.002 1.948 26.043", "Ge -2.013 9.973 27.456", "Ge -6.011 3.953 28.876", "Ge -0.019 7.951 30.286", "Ge 2.004 7.990 17.519", "Ge -4.016 7.984 18.939", "Ge -4.016 9.989 20.359", "Ge -2.009 5.971 21.779", "Ge -2.008 7.976 23.199", "Ge -0.004 3.956 24.622", "Ge -0.005 5.960 26.043", "Ge -6.018 5.961 27.460", "Ge -6.027 7.957 28.895", "Ge -4.008 3.934 30.307", "Ge -2.009 3.977 17.518", "Ge -4.016 11.998 18.939", "Ge -0.003 1.963 20.359", "Ge -2.009 9.984 21.778", "Ge -6.024 3.962 23.199", "Ge -0.003 7.969 24.621", "Ge -0.003 9.975 26.040", "Ge 2.001 5.950 27.464", "Ge 2.000 7.956 28.879", "Ge -4.018 7.958 30.314", "Ge -2.010 7.990 17.519", "Ge -0.003 3.971 18.939", "Ge -0.003 5.976 20.359", "Ge -6.023 5.971 21.780", "Ge -6.023 7.976 23.200", "Ge -4.018 3.957 24.619", "Ge -4.016 5.964 26.037", "Ge -2.010 1.942 27.463", "Ge -2.006 3.947 28.885", "Ge -4.007 11.978 30.283", "Ge -0.024 5.962 31.727", "Ge -6.026 5.945 33.130", "Ge 2.018 4.009 34.437", "Ge -4.032 3.880 36.015", "Ge -4.555 6.030 37.276", "Ge 0.001 9.940 31.719", "Ge 2.005 6.030 33.105", "Ge 1.987 7.940 34.684", "Ge -4.074 8.016 35.908", "Ge -3.933 9.846 37.557", "Ge -4.010 5.938 31.729", "Ge -2.029 1.878 33.173", "Ge -2.016 3.871 34.584", "Ge -7.986 3.809 36.056", "Sn 0.719 1.930 37.483", "Ge -4.005 9.987 31.711", "Ge -2.017 5.915 33.180", "Ge -2.006 7.939 34.590", "Ge 0.066 3.986 35.880", "Ge -0.450 5.831 37.416", "Ge -0.020 1.917 31.736", "Ge -1.998 9.937 33.138", "Ge -6.039 3.922 34.552", "Ge -0.064 7.943 36.109", "Ge -0.340 9.990 37.602", "Ti -0.028 3.930 39.473", "Ti -3.136 2.638 40.787", "Ge -3.392 7.198 39.446", "Ge -5.091 4.179 39.659", "Ge -3.956 11.214 40.758", "Ge -6.397 6.236 40.577", "Ti 1.897 7.729 42.157", "Ti -1.080 6.730 43.176", "Ge -5.536 3.035 42.004", "Ge -2.812 8.381 42.006", "Ge -5.830 7.317 43.216", "Ge -4.471 10.010 43.264", "Ti -0.125 3.674 44.436", "Ge -3.471 7.000 44.457", "Ge -4.816 4.384 44.467", "Ti -2.182 9.724 39.563", "Ti -5.139 8.650 40.771", "Ge 1.968 8.099 39.584", "Ge 1.783 5.797 38.592", "Ge -1.714 5.433 40.885", "Ge -0.422 8.168 40.779", "Ti -4.159 5.699 41.884", "Ti -7.206 4.677 43.193", "Ge 0.610 5.065 41.962", "Ge -0.749 2.310 41.838", "Ge 0.182 9.417 43.226", "Ge -2.475 3.980 43.201", "Ti -2.139 9.704 44.501", "Ge -1.471 1.020 44.497", "Ge 1.217 6.367 44.517", "Ge -1.942 2.303 38.497", "Ti -2.700 4.800 38.633", "Ti -3.147 2.700 45.729", "Ge -3.812 11.378 45.725", "Ge -6.507 6.030 45.728", "Ti 1.877 7.700 46.965", "Ti -1.135 6.688 48.202", "Ge -5.481 3.031 46.963", "Ge -2.815 8.335 46.968", "Ge -5.818 7.351 48.209", "Ge -4.467 10.029 48.197", "Ti -0.131 3.674 49.458", "Ti -3.139 2.673 50.704", "Ge -3.474 6.992 49.460", "Ge -4.814 4.372 49.455", "Ge -3.783 11.352 50.735", "Ge -6.509 6.022 50.732", "Ti 1.878 7.685 51.922", "Ti -1.133 6.675 53.171", "Ge -5.412 3.097 51.991", "Ge -2.871 8.258 51.997", "Ge -5.812 7.353 53.171", "Ge -4.481 10.014 53.172", "Ti -0.128 3.669 54.413", "Ge -3.476 7.004 54.413", "Ge -4.807 4.343 54.413", "Ti -5.145 8.672 45.731", "Ge -1.783 5.336 45.705", "Ge -0.470 8.049 45.738", "Ti -4.140 5.688 46.941", "Ti -7.155 4.684 48.207", "Ge 0.548 5.022 46.980", "Ge -0.811 2.339 46.983", "Ge 0.192 9.374 48.206", "Ge -2.467 4.025 48.206", "Ti -2.140 9.689 49.456", "Ti -5.145 8.692 50.704", "Ge -1.474 0.968 49.454", "Ge 1.212 6.385 49.452", "Ge -1.776 5.335 50.734", "Ge -0.492 8.028 50.733", "Ti -4.142 5.678 51.927", "Ti -7.153 4.669 53.171", "Ge 0.606 5.100 51.988", "Ge -0.864 2.240 51.994", "Ge 0.208 9.360 53.171", "Ge -2.475 3.995 53.172", "Ti -2.135 9.689 54.413", "Ge -1.470 0.984 54.413", "Ge 1.213 6.350 54.413", "H -0.134 3.675 56.134", "H -2.142 9.676 56.134"]}, "notes_on_the_results": {"warnings": ["In r²SCAN the Fermi level of the clean and doped cells lies at or past a band edge of Ge. Carriers then limit the shift, which depends on the method's gap and the slab's thickness."]}, "run_times": ["r²SCAN relaxation in our DFT code, 29 runs (202 to 203 atoms): 483 to 828 s each on 32 vCPUs (AMD EPYC).", "search of the dopant's sites with the learned potential PET-MAD (202 atoms): 554 s on 16 vCPUs (Intel Xeon).", "r²SCAN single point in our DFT code, 14 runs (2 to 202 atoms): 5 to 299 s each on 16 vCPUs (AMD EPYC).", "r²SCAN single point in our DFT code, 10 runs (202 atoms): 334 to 398 s each on 32 vCPUs (AMD EPYC).", "run in our DFT code that needed a larger machine, 3 runs (202 atoms): 1,167 to 1,249 s each on 32 vCPUs (AMD EPYC).", "r²SCAN single point in our DFT code, 3 runs (202 atoms): 1,154 to 1,237 s each on 60 vCPUs (Intel Xeon).", "HSE06 single point in our DFT code, 12 runs (202 atoms): 354 to 851 s each on 60 vCPUs (AMD EPYC, Intel Xeon).", "run in our DFT code that needed a larger machine, 2 runs (202 atoms): 557 to 619 s each on 60 vCPUs (Intel Xeon).", "r²SCAN band edges of a bulk crystal in our DFT code, 2 runs (2 atoms): 6 to 7 s each on 16 vCPUs (AMD EPYC).", "HSE06 band edges of a bulk crystal in our DFT code (2 atoms): 9 s on 16 vCPUs (AMD EPYC)."]}